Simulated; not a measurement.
{"formula": "Cu12Sb4S13", "space_group": "I-43m", "property": "relaxed structure and ground state", "method": {"name": "revPBE", "program": "dft", "in_general": "The crystal is relaxed with density functional theory in a plane-wave PAW code, using revPBE, a GGA functional, with spin. DFT starts from a learned potential's guess (PET-MAD or PET-OMat) where that lies near the starting structure, and from the starting structure too where the guess goes far. A few collinear magnetic orders are tried wherever a moment survives, and the relaxation keeps the starting symmetry unless such an order lowers it. All this is at 0 K, for perfectly ordered crystals, without zero-point energy, spin–orbit coupling, a Hubbard U or long-range dispersion forces.", "caveats": ["The ground state's runs didn't search the filling of the open d or f shell, so a state of lower energy, perhaps with a gap, may have been missed."]}, "structure": {"cell": {"a": 10.5}, "sites": [["Cu", "12d", 0.25, 0.5, 0], ["Cu", "12e", 0.2224, 0, 0], ["Sb", "8c", 0.2305, 0.2305, 0.2305], ["S", "2a", 0, 0, 0], ["S", "24g", 0.116, 0.116, 0.635]], "relaxed_in": "revPBE", "starting_structure": "a measured one from the Crystallography Open Database", "before_relaxation": {"space_group": "I-43m", "cell": {"a": 10.329}, "sites": [["Cu", "12d", 0.25, 0.5, 0], ["Cu", "12e", 0.2178, 0, 0], ["Sb", "8c", 0.2313, 0.2313, 0.2313], ["S", "2a", 0, 0, 0], ["S", "24g", 0.116, 0.116, 0.6369]]}}, "values": {"volume_Å3_per_atom": 19.96, "density_g_per_cm3": 4.78, "formation_energy_eV_per_atom": -0.186, "band_gap_eV": 0.0, "magnetic_order": "ferromagnetic", "net_spin_moment_μB_per_formula_unit": 1.64, "largest_atomic_spin_moment_μB": 0.12}, "measured": ["Measured at 295 K: a = 10.329 Å (Pfitzner et al., Acta Crystallographica B, 1997; COD 2101864). The relaxed volume is 5.0% larger. In the measured cell, the relaxed fractional coordinates put every atom within 0.05 Å of its measured place."], "notes_on_the_results": {"notes": ["Relaxed Cu₁₂Sb₄S₁₃: space group I-43m, 29 atoms in the primitive cell, 19.96 Å³ per atom, 4.78 g/cm³", "Neighbours: Cu1 has 4 S at 2.34 Å [CuS₄ tetrahedron]. Cu2 has 3 S (2 at 2.28 and 1 at 2.34 Å) [distorted CuS₃ trigonal plane]. Sb has 3 S at 2.49 Å [SbS₃ trigonal pyramid]. S1 has 6 Cu at 2.34 Å. S2 has 3 Cu (1 at 2.28 and 2 at 2.34 Å) and 1 Sb at 2.49 Å. The shortest Cu–Cu distance is 3.30 Å and Cu–Sb 3.42 Å.", "Formation energy: −0.186 eV per atom, from fcc Cu (space group Fm-3m), rhombohedral Sb (space group R-3m) and orthorhombic S₈ (space group Fddd).", "Magnetism: undecided, since the lowest states are too close to rank with confidence. One has no moments, and the results here are for another, which is ferromagnetic, with a net moment of 1.64 μB per formula unit (μ₀M = 0.033 T). The moments within atomic spheres, whose radii are about 0.4 of each atom's shortest bond and so grow with it, are Cu1 0.12, Cu2 0.03, S2 0.04 μB. DFT often gives a metal weak moments that the real one lacks, so these may not be real.", "This is the lowest state found from seven collinear starts. On the structure relaxed from parallel spins, rougher runs with fewer k-points give the states these energies in meV per magnetic atom: parallel, 0; no moments, +0.7. With the full k-points, and relaxed only where that promised a gain, the best other state lies 2.1 meV per magnetic atom higher. The atoms that count as magnetic here are half of the Cu.", "Band gap (revPBE): none, so it is a metal. Its Fermi level lies about 0.1 eV below a gap of about 1.1 eV, with 2 holes between them for every 29 atoms. The density of states at the Fermi level, averaged over about 0.1 eV, is 0.79 per eV per atom. Its spin polarisation is 34%, in favour of the minority spin. It is on the verge of being a half-metal, and isn't counted as one: the majority spin has a gap of 1.25 eV, with the Fermi level within 0.05 eV of its lower edge."]}, "run_times": {"this_calculation": ["revPBE single point, 6 runs (29 atoms): from 27 s (4×4×4 k-mesh, light settings) to 2.2 min (6×6×6 k-mesh) on 4 vCPUs, summing to 9.2 min.", "revPBE single point, 6 runs (spin-polarised): from 39 s (29 atoms, 6×6×6 k-mesh) to 3.6 min (29 atoms, 4×4×4 k-mesh, light settings) on 16 vCPUs, summing to 9.3 min.", "revPBE relaxation (29 atoms, 5×5×5 k-mesh, spin-polarised, 6 steps): 3.6 min on 16 vCPUs (AMD EPYC).", "revPBE single point with band energies, 3 runs (29 atoms, 6×6×6 k-mesh, spin-polarised): from 80 s (bands at 29 k-points) to 2.1 min (bands at 23 k-points) on 16 vCPUs (AMD EPYC), summing to 5.1 min.", "Together these used 5.4 vCPU-hours."]}}